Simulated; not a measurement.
{"step": "Mo((CH3)3CN)2Cl2* + Al(CH3)2* → Mo((CH3)3CN)2Cl* + Al(CH3)2Cl*", "face": "Mo(110)", "about": "Part of a network of reactions for the thermal atomic layer deposition of Mo on itself. The slab was cut from the crystal at rev-vdW-DF2's lattice (a = 3.149 Å), and is 6.7 Å thick, with its lowest 50% of atoms held. In rev-vdW-DF2's tests of this slab with Cl, CO and an adatom, a finer k-mesh than the energies' moved an energy of adsorption by up to 0.03 eV (1.5%), a wider cell (where the site was the same) by 0.02 eV (0.8%), and more held layers by 0.02 eV (0.9%), where the percentages are of those energies' mean size. ", "method": "Plane-wave PAW DFT in our DFT code. rev-vdW-DF2 made the structures and vibrations, from starts that learned potentials proposed, and r²SCAN+rVV10, optB88-vdW and RPBE are single points on those structures. optB88-vdW is close kin to rev-vdW-DF2, so their agreement shows little, and RPBE has no dispersion, so it binds large fragments too weakly. A star marks what is adsorbed. Each fragment is alone in its cell on a clean face, where a film that grows is crowded and rough. Energies are electronic, with no zero-point energy unless they say so. The slab is Mo100, with its lowest 50 atoms held, in a cell of 1.75 nm² by 25 Å, with a dipole correction. Its k-mesh is 2×2 shifted for structures and 3×3 for energies, which are extrapolated from a Gaussian smearing of 0.2 eV. Each energy had a search for lower electronic states. rev-vdW-DF2's also tested for a magnet, and the other methods have spin only where it found one. Wavenumbers are with the slab held still, so by the reduced mass the stretch of a bond to one of its atoms is too low, by up to about half where that atom is much the lighter. Reactants and products are each at their lowest found, and apart, from runs that aren't among those timed here. For a metal complex that any cycle doses, a whole silane, H2, O2, O3 and N2O, that is only among the forms in which it lands from the gas. Atoms count as bonded within 1.22 times the sum of their covalent radii plus 0.1 Å, and hollows of different stacking aren't told apart.", "search": "The learned potential PET-MAD began 18 scans and 40 guesses with the bonds half made, and refined the lowest, which it also tried at 24 other places. Another learned potential climbed from 32 copies of the lowest tops. A second search began from a low pose of Mo((CH3)3CN)2Cl2* that DFT had relaxed. DFT tried 6 of the lowest paths, and a lower one may exist. Moves between sites and conformers are taken to be faster than the step. One calculator jumped between all these structures, which is the likely cause of any warning on its trajectory's energy.", "known_errors": ["Against 15 barriers of small molecules on Ru, Rh, Ir and NiAl, derived from measurements (three are those of functionals that match molecular beams, one of them RPBE), the mean absolute error was 0.41 eV (46% of the mean size) in rev-vdW-DF2, 0.50 (55%) in r²SCAN+rVV10, 0.35 (39%) in optB88-vdW and 0.16 (18%) in RPBE. On average rev-vdW-DF2 put the 7 from the gas 0.56 eV (77%) too low, the 5 splittings on the surface 0.29 eV (31%) too low and the 3 recombinations 0.28 eV (22%) too high. In rev-vdW-DF2, 29 differences between them of over 0.2 eV (0.87 on average) were 58% off, and 86% had the right sign. So rev-vdW-DF2 missed our pass mark (0.2 eV and 25%, with differences under 50% off and 85% right in sign). RPBE met it. Trends between faces are barely tested. No measured case had a halogen, a precursor or a large ligand, or was on Mo or a silicide.", "In all 26 whole reactions that were checked against tabulated enthalpies (of metal halides, carbonyls and RuO₄), all four methods put the way from the gaseous precursor to the film too far uphill, by a mean 1.6 to 1.9 eV a molecule (47% to 57% of the mean size). Their spread doesn't show this error, and how it's shared among the steps is unknown.", "A random 162 steps were searched again on PET-MAD alone, about three times as hard and from another seed. In rev-vdW-DF2 its top was over 0.1 eV lower (about 14% of a typical barrier) in 24, and that much higher in 11. Only 10 of the lower ones were converged saddles that lead to the products, and those were at most 0.5 eV lower.", "As a test of the program alone, VASP made r²SCAN+rVV10 single points on the same structures for 1099 steps of smaller fragments without spin. Its barriers differed from our DFT code's by a mean 0.004 eV (0.6% of their mean size), and by at most 0.03."], "outcome": "The top is a saddle that was converged on DFT's forces, with a negative curvature along its mode. DFT relaxations from its two sides gave the structures before and after it. Those could stop at 0.05 eV/Å, so either may be a shelf and no true minimum.", "top_above_the_reactants_eV": {"rev-vdW-DF2": 0.66, "r²SCAN+rVV10": 0.68, "optB88-vdW": 0.65, "RPBE": 1.14, "range": "0.49 eV, 63% of their mean size (0.03 eV without RPBE)"}, "reaction_energy_eV": {"rev-vdW-DF2": 0.27, "r²SCAN+rVV10": 0.23, "optB88-vdW": 0.31, "RPBE": 0.4, "range": "0.17 eV, 56% of their mean size (0.08 eV without RPBE)", "signs": "agree"}, "rates": {"about": "By transition-state theory, at kT/h over the highest in free energy of the top and the two sides, with no tunnelling, diffusion or count of equivalent paths. Where two fragments meet, a constant is per site, and is to be multiplied by both coverages. The adsorbate's atoms vibrate harmonically on a rigid slab, with imaginary modes and those under 50 cm⁻¹ raised to that, which understates the entropy of what is loosely bound.", "°C": [200, 300, 400], "forward": {"rev-vdW-DF2_zero_point_change_to_the_top_eV": -0.04, "rev-vdW-DF2_prefactor_over_the_top_at_300_°C_per_s": "1.7e+12", "log10_rate_constant_per_s": {"rev-vdW-DF2": [5.7, 6.8, 7.7], "r²SCAN+rVV10": [5.4, 6.6, 7.5], "optB88-vdW": [5.7, 6.9, 7.7], "RPBE": [0.5, 2.6, 4.0], "range": [5.2, 4.3, 3.7], "range_without_RPBE": [0.3, 0.3, 0.2]}}, "backward": {"rev-vdW-DF2_zero_point_change_to_the_top_eV": -0.01, "rev-vdW-DF2_prefactor_over_the_top_at_300_°C_per_s": "9.2e+12", "log10_rate_constant_per_s": {"rev-vdW-DF2": [8.9, 9.7, 10.2], "r²SCAN+rVV10": [8.2, 9.1, 9.7], "optB88-vdW": [9.4, 10.1, 10.6], "RPBE": [5.1, 6.5, 7.5], "range": [4.3, 3.6, 3.1], "range_without_RPBE": [1.2, 1.0, 0.9]}}}, "in_rev-vdW-DF2": {"apart": {"Mo((CH3)3CN)2Cl2*": "Mo to 3 Mo; N to 1 Mo (×2); Cl to 3 Mo (×2)", "Al(CH3)2*": "Al to 4 Mo; C to 1 Mo", "Al(CH3)2Cl*": "Al to 3 Mo; Cl to 1 Mo", "Mo((CH3)3CN)2Cl*": "Mo to 4 Mo; N to 1 Mo; N to 2 Mo; Cl to 2 Mo"}, "along_the_path": {"before": {"eV_against_the_top_on_the_structures_mesh": -0.3, "parting_Mo1–Cl30_Å": 2.68, "forming_Cl30–Al32_Å": 4.19, "bonded": "Mo to 3 Mo; N to 2 Mo (×2); Cl to 2 Mo; Cl to 3 Mo; Al to 4 Mo; C to 1 Mo; H to 1 Mo"}, "top": {"eV_against_the_top_on_the_structures_mesh": 0.0, "parting_Mo1–Cl30_Å": 2.98, "forming_Cl30–Al32_Å": 2.86, "bonded": "Mo to 3 Mo; N to 2 Mo (×2); Cl to 1 Mo; Cl to 3 Mo; Al to 2 Mo; C to 1 Mo"}, "after": {"eV_against_the_top_on_the_structures_mesh": -1.02, "parting_Mo1–Cl30_Å": 5.2, "forming_Cl30–Al32_Å": 2.46, "bonded": "Mo to 4 Mo; N to 2 Mo (×2); Cl to 2 Mo; Cl to 3 Mo; Al to 3 Mo; C to 2 Mo; H to 1 Mo"}}, "at_the_top": {"bonds_to_the_slab_Å": {"Mo1–Mo(s)": [2.46, 2.64, 2.77], "N15–Mo(s)": [2.19, 2.2], "N29–Mo(s)": [2.18, 2.24], "Cl30–Mo(s)": [2.56], "Cl31–Mo(s)": [2.55, 2.6, 2.77], "Al32–Mo(s)": [2.66, 2.72], "C37–Mo(s)": [2.53]}, "own_bonds_Å": {"C2–C6": 1.53, "C6–C7": 1.54, "C6–C11": 1.53, "Mo1–N15": 2.04, "C6–N15": 1.51, "C16–C20": 1.54, "C20–C21": 1.53, "C20–C25": 1.54, "Mo1–N29": 2.05, "C20–N29": 1.51, "Mo1–Cl30": 2.98, "Mo1–Cl31": 2.8, "Al32–C33": 1.98, "Al32–C37": 2.05}, "bader_charge_e": -1.94, "bader_charges_e": {"Mo1": 0.96, "C2": -0.0, "C6": 0.32, "C7": 0.01, "C11": 0.01, "N15": -1.17, "C16": -0.01, "C20": 0.32, "C21": -0.03, "C25": -0.0, "N29": -1.18, "Cl30": -0.69, "Cl31": -0.62, "Al32": 1.69, "C33": -0.69, "C37": -0.74}, "work_function_eV": {"clean": 4.84, "with_it": 3.87}, "d_band_centre_of_the_bonded_atoms_when_clean_eV": -0.2, "largest_move_of_a_slab_atom_Å": 0.17, "wavenumbers_cm-1": "98i 43 48 55 63 65 78 87 94 99 106 116 120 124 126 134 155 159 172 187 192 204 209 210 215 219 223 240 250 253 256 271 279 291 325 335 363 367 382 394 470 473 477 488 501 507 577 586 603 621 637 678 747 750 842 848 874 889 891 894 912 916 978 988 1003 1005 1128 1134 1157 1170 1185 1185 1194 1204 1289 1296 1330 1335 1337 1357 1364 1373 1381 1384 1396 1403 1406 1408 1410 1420 1426 1430 1437 1441 1448 1461 2663 2673 2804 2844 2861 2887 2917 2926 2936 2940 2950 2963 2969 2973 2987 2992 2997 2998 3002 3017 3018 3019 3026 3033", "structure_Å": "Mo1 0.00 0.00 1.99; C2 2.63 3.30 3.08; H3 3.57 2.81 2.79; H4 2.45 4.13 2.36; H5 2.76 3.77 4.07; C6 1.46 2.32 3.11; C7 1.76 1.27 4.20; H8 1.83 1.74 5.20; H9 0.95 0.51 4.28; H10 2.70 0.74 3.99; C11 0.19 3.10 3.45; H12 -0.69 2.45 3.47; H13 0.01 3.88 2.69; H14 0.28 3.60 4.43; N15 1.32 1.55 1.82; C16 -2.08 -0.03 4.33; H17 -1.64 -1.03 4.23; H18 -2.75 -0.05 5.21; H19 -1.29 0.70 4.56; C20 -2.88 0.39 3.09; C21 -4.00 -0.63 2.87; H22 -4.75 -0.23 2.13; H23 -3.60 -1.60 2.54; H24 -4.59 -0.79 3.78; C25 -3.51 1.77 3.35; H26 -4.11 2.10 2.49; H27 -4.18 1.72 4.23; H28 -2.75 2.54 3.54; N29 -1.99 0.45 1.86; Cl30 -0.85 -2.81 2.54; Cl31 2.25 -1.67 2.05; Al32 -3.15 -4.50 2.34; C33 -3.93 -3.97 4.08; H34 -4.79 -3.31 3.96; H35 -4.27 -4.88 4.60; H36 -3.19 -3.47 4.73; C37 -2.22 -6.31 2.64; H38 -2.91 -6.87 3.29; H39 -1.37 -5.94 3.24; H40 -1.75 -7.07 1.97; Mo(s) -1.78 -0.84 0.04; Mo(s) 0.97 -0.99 -0.05; Mo(s) 0.06 1.78 0.04; Mo(s) 2.73 1.61 0.13; Mo(s) -2.67 1.65 0.17; Mo(s) -0.86 -3.46 0.07; Mo(s) 3.75 -0.95 0.05; Mo(s) 1.94 -3.53 0.03; Mo(s) -3.61 -3.49 -0.07; Mo(s) -2.69 -6.06 0.16"}}, "notes": ["Whatever has over nine atoms other than H is in a wider cell than the rest. Each energy is taken against its own cell's clean slab.", "Past the top further bonds part, to give Mo((CH3)3CN)2* + Al(CH3)Cl* + CH3* + Cl*, so the path doesn't end at the equation's products, and any backward rate follows only from detailed balance."], "run_times": ["a search for a fragment's poses with the learned potential PET-MAD (131 atoms): 2,173 s on 16 vCPUs (AMD EPYC).", "a search for a step's saddles with the learned potential PET-MAD, 2 runs (140 atoms): 2,875 to 6,583 s each on 16 vCPUs (AMD EPYC, Intel Xeon).", "rev-vdW-DF2 search for a saddle and its ends in our DFT code, with the learned potential PET-MAD choosing the steps, 3 runs (140 atoms): 2,820 to 3,377 s each on 16 vCPUs (AMD EPYC, Intel Xeon).", "rev-vdW-DF2 relaxation of a slab in our DFT code (100 atoms): 112 s on 16 vCPUs (AMD EPYC).", "rev-vdW-DF2 single point on a slab in our DFT code, with a search for lower electronic states, 2 runs (100 atoms): 64 to 610 s each on 16 vCPUs (AMD EPYC).", "r²SCAN+rVV10 single point on a slab in our DFT code, with a search for lower electronic states, 2 runs (100 to 140 atoms): 253 to 538 s each on 16 vCPUs (AMD EPYC, Intel Xeon).", "optB88-vdW single point on a slab in our DFT code, with a search for lower electronic states, 2 runs (100 to 140 atoms): 78 to 181 s each on 16 vCPUs (AMD EPYC, Intel Xeon).", "RPBE single point on a slab in our DFT code, with a search for lower electronic states, 2 runs (100 to 140 atoms): 63 to 273 s each on 16 vCPUs (AMD EPYC, Intel Xeon).", "searches for saddles and their ends with a learned potential, and not DFT (140 atoms): 28 s on one shared H100.", "a run of our DFT code that needed more memory (140 atoms): 379 s on 16 vCPUs (Intel Xeon).", "rev-vdW-DF2 single point on a slab in our DFT code, with a search for lower electronic states (140 atoms): 978 s on 32 vCPUs (Intel Xeon).", "rev-vdW-DF2 force constants of an adsorbate by finite differences in our DFT code, 7 runs (140 atoms): 1,431 to 4,444 s each on 16 vCPUs (AMD EPYC, Intel Xeon)."]}